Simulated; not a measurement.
{"formula": "La2CuAsS5", "space_group": "Cmc2_1", "property": "electric field gradients and quadrupole couplings", "method": {"name": "r²SCAN", "program": "dft", "known_error": "In our tests on 74 crystals, 83 quadrupole couplings of various elements lay typically 10% from the measured ones, and within 25% four times in five, though small ones can be far off."}, "notes": ["The gradients are for atoms at rest. Vzz is the tensor's principal value of largest size. A coupling is the size of eQVzz/h, for the isotope's tabulated quadrupole moment Q (Stone, IAEA, INDC(NDS)-0833, 2021). A site's number counts its element's sites in the structure's order.", "The remaining notes are on the crystal's structure and ground state.", "r²SCAN puts Cu's and Ag's filled d levels too high, so such a compound's gap is typically 0.6 to 1.1 eV too narrow, and can close."], "caution": "Some of these results are doubtful; see the notes after them.", "structure": {"cell": {"a": 4.062, "b": 17.313, "c": 11.367}, "sites": [["La", "4a", 0, 0.1175, 0], ["La", "4a", 0, 0.1215, 0.3764], ["Cu", "4a", 0, 0.2455, 0.5748], ["As", "4a", 0, 0.4098, 0.2099], ["S", "4a", 0, 0.0355, 0.6229], ["S", "4a", 0, 0.3014, 0.3625], ["S", "4a", 0, 0.3091, 0.0368], ["S", "4a", 0, 0.3538, 0.6854], ["S", "4a", 0, 0.4919, 0.3892]], "relaxed_in": "r²SCAN", "starting_structure": "a calculated one from the Alexandria database"}, "values": {"sites": {"La1": {"Vzz_1e21_V_per_m2": 8.34, "asymmetry": 0.5, "isotope": "139La", "quadrupole_coupling_size_MHz": 41.5, "highest_NQR_line_MHz": 8.67}, "La2": {"Vzz_1e21_V_per_m2": -4.06, "asymmetry": 0.93, "isotope": "139La", "quadrupole_coupling_size_MHz": 20.2, "highest_NQR_line_MHz": 3.92}, "Cu": {"Vzz_1e21_V_per_m2": 4.3, "asymmetry": 0.36, "Vzz_axis": "at 88° to its shortest bond (to S)", "isotope": "63Cu", "quadrupole_coupling_size_MHz": 22.9, "highest_NQR_line_MHz": 11.7}, "As": {"Vzz_1e21_V_per_m2": -4.27, "asymmetry": 0.63, "isotope": "75As", "quadrupole_coupling_size_MHz": 32.1, "highest_NQR_line_MHz": 17.1}, "S1": {"Vzz_1e21_V_per_m2": -11.7, "asymmetry": 0.75, "isotope": "33S", "quadrupole_coupling_size_MHz": 19.6, "highest_NQR_line_MHz": 10.7}, "S2": {"Vzz_1e21_V_per_m2": 11.1, "asymmetry": 0.07, "isotope": "33S", "quadrupole_coupling_size_MHz": 18.7, "highest_NQR_line_MHz": 9.35}, "S3": {"Vzz_1e21_V_per_m2": -3.54, "asymmetry": 0.3, "isotope": "33S", "quadrupole_coupling_size_MHz": 5.95, "highest_NQR_line_MHz": 3.02}, "S4": {"Vzz_1e21_V_per_m2": 3.22, "asymmetry": 0.68, "isotope": "33S", "quadrupole_coupling_size_MHz": 5.4, "highest_NQR_line_MHz": 2.9}, "S5": {"Vzz_1e21_V_per_m2": 7.51, "asymmetry": 0.23, "isotope": "33S", "quadrupole_coupling_size_MHz": 12.6, "highest_NQR_line_MHz": 6.36}}}, "ground_state": {"method": "r²SCAN", "program": "dft", "energy_above_hull_meV_per_atom": 109, "magnetic_order": "none"}, "notes_on_the_results": {"notes": ["By Löwdin's projections, Cu's d orbitals hold 9.73 electrons, and dxy + dx²−y² − (dxz + dyz)/2 − dz² is −0.07, with z along the axis of Vzz. These counts move charge from anions to cations, so they compare only between sites with like neighbours, and to about 0.03 electron. A positive imbalance makes Vzz more positive, but uneven p orbitals, which aren't counted, often outweigh it.", "Where the asymmetry is near 1, Vzz's sign and axis say little."]}, "run_times": {"this_property": ["r²SCAN single point with electric field gradients (18 atoms, 120 k-points): 36 s on 4 vCPUs (AMD EPYC).", "r²SCAN single point (18 atoms, 120 k-points): 67 s on 4 vCPUs (AMD EPYC).", "Together these used 6.9 vCPU-minutes."]}}